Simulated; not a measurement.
{"formula": "Cs2(C6HO4Cl2)2(C6H2O4Cl2)·6H2O", "space_group": "P-1", "property": "effective masses", "method": {"name": "r²SCAN+rVV10 without spin–orbit coupling or phonons, as the bare bands' conductivity masses, averaged over each edge's carriers at 300 K", "program": "The DFT code and BoltzTraP2 26.3.1"}, "notes": ["A carrier's mass is the harmonic mean over directions.", "The distance to the next band is the least at one k-point, among the states within 0.1 eV of the edge.", "Values are capped at 50 mₑ. A heavier mass is only rough, and the interpolation's noise can make it far too light.", "The remaining notes are on the crystal's structure and ground state.", "The gap in r²SCAN+rVV10 is typically 20 to 30% too narrow, by our tests."], "caution": "Some of these results are doubtful; see the notes after them.", "values": {"electron_mass_mₑ": 10, "electron_masses_by_direction_mₑ": {"along c": 3.5, "at 4° from the normal to the ac plane": "over 50", "at 8° from a": "over 50"}, "electron_density_of_states_mass_mₑ": 13, "effective_density_of_conduction_states_at_300_K_per_cm3": 1.1e+21, "conduction_bottom_at": "Γ", "distance_to_the_next_conduction_band_eV": 0.06, "hole_mass_mₑ": 4.3, "hole_masses_by_direction_mₑ": {"at 11° from [111]": 2.0, "at 11° from [11−1]": 5.3, "at 3° from [1−10]": "over 50"}, "hole_density_of_states_mass_mₑ": 6.0, "effective_density_of_valence_states_at_300_K_per_cm3": 3.7e+20, "valence_top_at": "Γ", "distance_to_the_next_valence_band_eV": 0.05}, "structure": {"cell": {"a": 9.255, "b": 9.235, "c": 9.508, "alpha": 93.36, "beta": 97.75, "gamma": 118.62}, "sites": [["Cs", "2i", 0.1714, 0.2627, 0.0512], ["H", "2i", 0.0087, 0.6635, 0.4561], ["H", "2i", 0.0449, 0.9454, 0.6909], ["H", "2i", 0.0872, 0.2168, 0.4182], ["H", "2i", 0.1582, 0.4851, 0.5151], ["H", "2i", 0.1471, 0.0396, 0.4056], ["H", "2i", 0.2337, 0.4019, 0.7056], ["H", "2i", 0.3691, 0.5559, 0.817], ["H", "2i", 0.4326, 0.3664, 0.7957], ["C", "2i", 0.3194, 0.7922, 0.1636], ["C", "2i", 0.3221, 0.9451, 0.1402], ["C", "2i", 0.3356, 0.9847, 0.4688], ["C", "2i", 0.3576, 0.8365, 0.4936], ["C", "2i", 0.3625, 0.9143, 0.8147], ["C", "2i", 0.3676, 0.0679, 0.8008], ["C", "2i", 0.4624, 0.7793, 0.1832], ["C", "2i", 0.475, 0.1387, 0.476], ["C", "2i", 0.4934, 0.1016, 0.1496], ["O", "2i", 0.0756, 0.1268, 0.3479], ["O", "2i", 0.1088, 0.3723, 0.5405], ["O", "2i", 0.1807, 0.9489, 0.4432], ["O", "2i", 0.1953, 0.9576, 0.1131], ["O", "2i", 0.2304, 0.6996, 0.485], ["O", "2i", 0.2439, 0.0895, 0.7766], ["O", "2i", 0.3134, 0.4339, 0.7967], ["O", "2i", 0.4552, 0.6363, 0.1917], ["O", "2i", 0.4926, 0.2318, 0.1247], ["Cl", "2i", 0.1266, 0.6189, 0.1532], ["Cl", "2i", 0.1701, 0.7366, 0.7952], ["Cl", "2i", 0.4564, 0.3124, 0.4527]], "relaxed_in": "r²SCAN+rVV10", "starting_structure": "a measured one from the Crystallography Open Database"}, "ground_state": {"method": "r²SCAN+rVV10", "program": "dft", "energy_above_hull_meV_per_atom": 219, "magnetic_order": "none"}, "notes_on_the_results": {"notes": ["Electrons, whose edge lies at Γ: 3.51 mₑ along c, 220 at 4° from the normal to the ac plane and 420 at 8° from a, with a harmonic mean of 10.3. Their density-of-states mass, with all bands and valleys, is 12.6 mₑ. At the edge's own wavevector, the next band lies 0.29 eV higher. Among the states within 0.1 eV of the edge, that vertical distance falls to about 0.06 eV.", "Holes, whose edge lies at Γ: 1.96 mₑ at 11° from [111], 5.33 at 11° from [11−1] and 220 at 3° from [1−10], with a harmonic mean of 4.27. Their density-of-states mass, with all bands and valleys, is 6.02 mₑ. At the edge's own wavevector, the next band lies 0.16 eV lower. Among the states within 0.1 eV of the edge, that vertical distance falls to about 0.05 eV.", "The remaining notes are on the crystal's structure and ground state.", "Its volume ends 7% smaller than in the measured structure from which it began.", "The crystal's strongest bonds, judged by their lengths, formed layers before its relaxation, and now form a three-dimensional network."], "on_the_method": {"known_error": "We have no test on bands as narrow as its electrons' and holes', whose masses depend strongly on the functional, and whose real carriers often hop as small polarons."}}, "run_times": {"this_property": ["r²SCAN+rVV10 single point with band energies, 6 runs (60 atoms, 18 k-points): from 10 s (bands at 2 k-points) to 74 s (bands at 320 k-points) on 16 vCPUs (AMD EPYC), summing to 4.9 min.", "BoltzTraP2, band interpolation and Boltzmann transport (60 atoms, 6 bands, 577 irreducible k-points): 6 s on 4 vCPUs (AMD EPYC).", "Together these used 79 vCPU-minutes."]}}